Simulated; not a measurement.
{"formula": "Co2Rh3", "space_group": "C2/m", "property": "magnetic ground state among collinear orders", "method": {"name": "r²SCAN", "program": "dft", "known_error": "On metals of V to Ni other than oxides and halides in our tests, it told rightly whether a magnet has a net moment or is an antiferromagnet in 82 of 96, made strong magnets' net moments 14% too large on average, and gave moments to 13 of 22 that have no magnetic order. Its competing phases and elements may have used any of our builds. Put on one zero, their energies agreed within 0.13 meV per atom in nine of ten, but about one magnetic run in fifty ended in another state."}, "notes": ["The moments are spins alone, and a site's is that within a sphere whose radius is about 0.4 of its atom's shortest bond.", "A label such as Rh1 counts that element's sites, in the structure's order.", "Moments that are too large can reverse the polarisation's sign, as they do in iron.", "r²SCAN puts the magnetic metals Cr, Fe and Co too low in energy beside many of their compounds, so one that has been made can seem unstable, most of all where that element is among its competing phases.", "In our tests r²SCAN made most magnetic metals' net moments too large, a few by over half. A weak moment can be several times too large, and even a large one may not be real."], "caution": "Some of these results are doubtful; see the notes after them.", "structure": {"cell": {"a": 8.758, "b": 2.661, "c": 6.454, "beta": 121.26}, "sites": [["Co", "4i", 0.3917, 0, 0.5976], ["Rh", "2a", 0, 0, 0], ["Rh", "4i", 0.1897, 0, 0.7815]], "relaxed_in": "r²SCAN", "starting_structure": "a calculated one from the Alexandria database"}, "values": {"magnetic_order": "ferromagnetic", "kind_of_order_is_decided_in_this_method": true, "net_moment_μB_per_formula_unit": 6.18, "magnetisation_T": 1.12, "site_moments_μB": {"Co": 2.2, "Rh1": 0.58, "Rh2": 0.74}, "spin_polarisation_at_fermi_level_percent": -21, "list_of_orders": [{"order": "parallel spins", "energy_meV_per_magnetic_atom": 0}, {"order": "spins opposed in none of the Co–Co pairs at 2.50 Å, none at 2.78 Å and 1/3 at 4.52 Å", "energy_meV_per_magnetic_atom": 10.6}, {"order": "spins opposed in none of the Co–Co pairs at 2.50 Å, all at 2.78 Å and none at 4.52 Å", "energy_meV_per_magnetic_atom": 68}, {"order": "spins opposed in none of the Co–Co pairs at 2.50 Å, all at 2.78 Å and 1/3 at 4.52 Å", "energy_meV_per_magnetic_atom": 95}, {"order": "spins opposed in all of the Co–Co pairs at 2.50 Å, none at 2.78 Å and all at 4.52 Å", "energy_meV_per_magnetic_atom": 200}]}, "ground_state": {"method": "r²SCAN", "program": "dft", "energy_above_hull_meV_per_atom": 57}, "notes_on_the_results": {"notes": ["By their coarse meshes of k-points, the list's energies can be several meV off.", "The polarisation is averaged over about 0.1 eV, and is negative since it favours the minority spin.", "This is the lowest state found from 15 collinear starts. The list's distances and energies, per Co, are from rougher runs with fewer k-points, on the structure relaxed from parallel spins. With the two compared states relaxed and with the full k-points, the best other state lies 6.4 meV per Co higher. The list leaves out further states, from +127 up.", "The ground state leaves out spin–orbit coupling, which is strong on Rh, and can change or remove the moments, and with them the order and any gap."]}}